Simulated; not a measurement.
{"formula": "Pt3Sn", "space_group": "P6_3/mmc", "property": "Bader charges", "method": {"name": "r²SCAN, with Bader's analysis of the density", "program": "our DFT code", "known_error": "In our tests on over 100 crystals, our DFT code's and VASP's mean charges of an element differed by 0.01 e in the median, and by about 0.3 e at most, in perchlorates, where our DFT code's match a calculation with all the electrons."}, "notes": ["A Bader charge is not an oxidation state: in a salt it's usually smaller, and in an alloy it also counts how the atoms share the space.", "Our own script averages the atoms' charges, and gives any maximum of the density on a bond between two like atoms of a non-metal or metalloid to those atoms.", "Electrons between the atoms, as in an electride, count as an atom's unless the density has a maximum there.", "The values leave out spin–orbit coupling."], "values": {"mean_charges_e": {"Pt": -0.41, "Sn": 1.23}, "mean_basin_volumes_Å3": {"Pt": 17.2, "Sn": 13.6}}, "structure": {"cell": {"a": 5.714, "c": 4.625}, "sites": [["Pt", "6h", 0.8342, 0.6684, 0.25], ["Sn", "2c", "1/3", "2/3", 0.25]], "relaxed_in": "r²SCAN", "starting_structure": "a calculated one from the Alexandria database"}, "ground_state": {"method": "r²SCAN", "program": "our DFT code", "energy_above_hull_meV_per_atom": 84, "magnetic_order": "none"}, "notes_on_the_results": {"notes": ["The remaining notes are on the crystal's structure and ground state.", "The crystal lies 84 meV per atom above another structure of this formula, a measured one (COD 1523555) in space group Pm-3m."]}, "run_times": {"this_property": ["Our DFT code, r²SCAN single point with Bader charges (8 atoms, 891 k-points): 34 s on 4 vCPUs (Intel Xeon)."]}}